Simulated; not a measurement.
{"material": "ZrSi₂ on O-terminated diamond(110)", "family": "contacts to diamond", "design": {"semiconductor": "diamond", "face": "(110)", "contact": "ZrSi2", "termination": "O"}, "name": "ZrSi₂ on O-terminated diamond(110)", "semiconductor": "diamond", "semiconductor_face": "(110)", "contact": "ZrSi2", "contact_structure": "C49", "contact_space_group": "Cmcm", "spin": "none, so any magnetic order is left out", "terminating_element": "O", "segregated_element": null, "method": "Periodic cells of alternating semiconductor and contact, each with two interfaces and its own orientation of the contact, which takes the strain. The learned potential PET-MAD chose each cell's endings and arrangement. Our DFT code then relaxed all but the semiconductor's middle in r²SCAN (PAW, 480 eV). A barrier joins r²SCAN's Fermi level to the bulk's HSE06 band edges through the electrostatic potential in that middle, with spin–orbit coupling in the valence edge. It and the interface energy are means of the cell's two interfaces. The interface energy is against the bulk semiconductor and the strained contact, whose strain energy is the learned potential's, at the chemical potentials given, which are in the middle of any range that is left free, and against the pure element for any added atoms. That with no reservoir has each cell at the potentials that favour it least, of those that the two crystals allow. A relaxation has settled once its forces are under 0.12 eV/Å and the next step promises under 0.03 eV, or once they are under 0.35 eV/Å and two steps have gained under 0.03 eV.", "check_against_measurements": {"summary": "This method failed its comparison with measurements on such contacts. Against published hole barriers of 38 contacts on bare or terminated diamond, it was 0.62 eV off (root mean square), and 0.31 eV too high on average. The difference between two contacts or terminations was 0.66 eV off, which ties with the 0.67 eV of predicting none. Compounds and interface energies are unchecked. That comparison came before terminated faces were made to keep their order, and a rerun of most of those cases was no better. The calculated gap is 5.30 eV, against a measured 5.47 (as quoted by Baumann and Nemanich, Journal of Applied Physics 83, 2072, 1998). So these values are this method's, and aren't known to be a real contact's.", "properties": {}}, "notes": ["the interface energy includes the added atoms' binding, against their own gas or crystal, so it can be negative", "every interface is clean and at 0 K; the search lets the outer 3 to 4 Å of each crystal mix, which for a reactive metal can take up most or all of the contact, as that may be only 11 Å thick", "the search is short and can miss the lowest arrangement, and the barriers have no image lowering or band bending", "the k-mesh is shifted to leave out the zone's centre, so states at a band's very edge aren't sampled; a negative barrier means that the Fermi level lies in the band, and its size is rough", "VASP supplied the band edges' small steps from the k-mesh to the true extrema, and the spin–orbit shift", "each face has one terminating atom for each of its outer atoms, and the search favoured arrangements that keep that layer on it under the contact"], "caution": "Some of these results are doubtful; see the notes after them.", "electron_barrier_eV": 3.63, "hole_barrier_eV": 1.67, "hse06_band_gap_eV": 5.3, "interface_energy_J_per_m2": -3.64, "interface_energy_with_no_reservoir_J_per_m2": -3.05, "values_are": "means over the cells", "cells_without_a_result": 0, "barrier_standard_error_eV": 0.54, "barrier_standard_error_is": "from these cells' scatter", "chemical_potentials_against_the_elements_eV": {"C": 0.0, "Zr": -0.99, "Si": -0.5}, "cells": [{"contact_face": "(010)", "contact_strains_percent": [2.4, -2.9], "area_angstrom2": 53.8, "formula": "C180O24Si24Zr16", "electron_barrier_eV": 3.1, "hole_barrier_eV": 2.2, "interface_energy_J_per_m2": -4.9, "k_mesh": [4, 4, 1], "largest_force_eV_per_angstrom": 0.164, "relaxation_settled": true, "thickest_mixed_layer_angstrom": 0.0, "contact_atoms": 40, "contact_atoms_over_3.6_angstrom_from_the_semiconductors": 32, "structure_from_the_learned_potential": {"lattice_angstrom": [[0.0, 7.121, 0.0], [-7.553, 0.0, 0.0], [-3.752, -1.773, 34.83]], "species": ["Si", "Si", "Si", "Si", "Si", "Si", "Si", "Si", "Zr", "Zr", "Zr", "Zr", "O", "O", "O", "O", "O", "O", "O", "O", "O", "O", "O", "O", "C", "C", "C", "C", "C", "C", "C", "C", "C", "C", "C", "C", "C", "C", "C", "C", "C", "C", "C", "C", "C", "C", "C", "C", "C", "C", "C", "C", "C", "C", "C", "C", "C", "C", "C", "C", "C", "C", "C", "C", "C", "C", "C", "C", "C", "C", "C", "C", "C", "C", "C", "C", "C", "C", "C", "C", "C", "C", "C", "C", "C", "C", "C", "C", "C", "C", "C", "C", "C", "C", "C", "C", "C", "C", "C", "C", "C", "C", "C", "C", "C", "C", "C", "C", "C", "C", "C", "C", "C", "C", "C", "C", "C", "C", "C", "C", "C", "C", "C", "C", "C", "C", "C", "C", "C", "C", "C", "C", "C", "C", "C", "C", "C", "C", "C", "C", "C", "C", "C", "C", "C", "C", "C", "C", "C", "C", "C", "C", "C", "C", "C", "C", "C", "C", "C", "C", "C", "C", "C", "C", "C", "C", "C", "C", "C", "C", "C", "C", "C", "C", "C", "C", "C", "C", "C", "C", "C", "C", "C", "C", "C", "C", "C", "C", "C", "C", "C", "C", "C", "C", "C", "C", "C", "C", "C", "C", "C", "C", "C", "C", "O", "O", "O", "O", "O", "O", "O", "O", "O", "O", "O", "O", "Zr", "Zr", "Zr", "Zr", "Si", "Si", "Si", "Si", "Si", "Si", "Si", "Si", "Zr", "Zr", "Zr", "Zr", "Si", "Si", "Si", "Si", "Si", "Si", "Si", "Si", "Zr", "Zr", "Zr", "Zr"], "cartesian_positions_angstrom": [[0.01, 5.177, -14.376], [0.01, 1.615, -14.375], [-3.767, 1.636, -14.324], [-3.767, 5.197, -14.323], [-1.867, 6.962, -14.283], [-1.867, 3.401, -14.284], [-5.66, 3.4, -14.284], [-5.661, 6.961, -14.284], [0.015, 6.933, -11.971], [0.016, 3.375, -11.975], [-3.763, 3.456, -11.919], [-3.765, 7.018, -11.918], [-6.364, 5.272, -11.095], [-6.362, 1.714, -11.104], [-1.184, 5.276, -11.113], [-1.179, 1.717, -11.12], [-3.774, 5.242, -10.966], [-3.78, 1.682, -10.962], [-2.451, 3.529, -10.436], [-2.455, 7.096, -10.436], [-5.092, 3.53, -10.449], [-5.092, 7.09, -10.446], [-0.008, 0.076, -10.148], [-7.566, 3.641, -10.151], [-6.304, 5.402, -9.52], [-6.309, 1.844, -9.529], [-1.243, 1.834, -9.527], [-1.248, 5.4, -9.519], [-3.779, 5.431, -9.51], [-3.772, 1.872, -9.504], [-2.487, 2.685, -9.402], [-5.058, 6.254, -9.403], [-5.056, 2.692, -9.406], [-2.497, 6.252, -9.399], [-7.557, 2.659, -9.287], [-7.554, 6.215, -9.287], [-3.772, 4.443, -8.247], [-3.778, 0.865, -8.254], [-6.297, 4.428, -8.206], [-1.259, 4.421, -8.213], [-6.298, 0.873, -8.213], [-1.252, 0.876, -8.206], [-5.048, 7.123, -8.166], [-2.515, 3.561, -8.171], [-2.503, 7.128, -8.161], [-5.036, 3.568, -8.169], [-7.553, 3.539, -8.073], [-7.551, 7.103, -8.081], [-3.78, 1.772, -6.961], [-3.778, 5.342, -6.95], [-6.295, 5.337, -6.928], [-1.263, 5.341, -6.941], [-6.281, 1.783, -6.932], [-1.271, 1.786, -6.928], [-5.027, 2.68, -6.92], [-5.039, 6.233, -6.92], [-2.52, 6.235, -6.919], [-2.532, 2.675, -6.922], [0.002, 2.659, -6.868], [-0.002, 6.23, -6.87], [-3.78, 0.891, -5.678], [-3.776, 4.446, -5.68], [-6.3, 4.446, -5.659], [-5.038, 3.563, -5.661], [-6.298, 0.885, -5.669], [-1.262, 4.457, -5.668], [-2.524, -0.001, -5.662], [-2.514, 3.561, -5.663], [-1.267, 0.89, -5.664], [-5.038, 0.002, -5.665], [-0.008, 3.555, -5.643], [-0.007, -0.003, -5.638], [-5.037, 2.671, -4.404], [-3.778, 5.335, -4.413], [-3.782, 1.78, -4.41], [-5.032, 6.23, -4.407], [-6.294, 5.345, -4.402], [-2.524, 2.668, -4.406], [-2.525, 6.231, -4.402], [-6.293, 1.779, -4.409], [-1.267, 5.342, -4.405], [-1.265, 1.78, -4.402], [-0.005, 6.23, -4.394], [-7.557, 2.668, -4.396], [0.0, 0.0, -3.147], [-1.259, 4.451, -3.147], [0.0, 3.561, -3.147], [-1.259, 0.89, -3.147], [-5.036, 0.0, -3.147], [-6.294, 4.451, -3.147], [-5.036, 3.561, -3.147], [-6.294, 0.89, -3.147], [-2.518, 0.0, -3.147], [-3.777, 4.451, -3.147], [-2.518, 3.561, -3.147], [-3.777, 0.89, -3.147], [-6.294, 1.78, -1.888], [0.0, 6.231, -1.888], [-6.294, 5.341, -1.888], [0.0, 2.67, -1.888], [-3.777, 1.78, -1.888], [-5.036, 6.231, -1.888], [-3.777, 5.341, -1.888], [-5.036, 2.67, -1.888], [-1.259, 1.78, -1.888], [-2.518, 6.231, -1.888], [-1.259, 5.341, -1.888], [-2.518, 2.67, -1.888], [-5.036, 3.561, -0.629], [-6.294, 0.89, -0.629], [-5.036, 0.0, -0.629], [-6.294, 4.451, -0.629], [-2.518, 3.561, -0.629], [-3.777, 0.89, -0.629], [-2.518, 0.0, -0.629], [-3.777, 4.451, -0.629], [0.0, 3.561, -0.629], [-1.259, 0.89, -0.629], [0.0, 0.0, -0.629], [-1.259, 4.451, -0.629], [-3.777, 5.341, 0.629], [-5.036, 2.67, 0.629], [-3.777, 1.78, 0.629], [-5.036, 6.231, 0.629], [-1.259, 5.341, 0.629], [-2.518, 2.67, 0.629], [-1.259, 1.78, 0.629], [-2.518, 6.231, 0.629], [-6.294, 5.341, 0.629], [-7.553, 2.67, 0.629], [-6.294, 1.78, 0.629], [-7.553, 6.231, 0.629], [-2.518, 0.0, 1.888], [-3.777, 4.451, 1.888], [-2.518, 3.561, 1.888], [-3.777, 0.89, 1.888], [0.0, 0.0, 1.888], [-1.259, 4.451, 1.888], [0.0, 3.561, 1.888], [-1.259, 0.89, 1.888], [-5.036, 0.0, 1.888], [-6.294, 4.451, 1.888], [-5.036, 3.561, 1.888], [-6.294, 0.89, 1.888], [-1.259, 1.78, 3.147], [-2.518, 6.231, 3.147], [-1.259, 5.341, 3.147], [-2.518, 2.67, 3.147], [-6.294, 1.78, 3.147], [-7.553, 6.231, 3.147], [-6.294, 5.341, 3.147], [-7.553, 2.67, 3.147], [-3.777, 1.78, 3.147], [-5.036, 6.231, 3.147], [-3.777, 5.341, 3.147], [-5.036, 2.67, 3.147], [0.007, 3.558, 4.384], [-7.55, 7.113, 4.39], [-6.285, 4.45, 4.412], [-5.034, 3.553, 4.412], [-1.259, 0.885, 4.411], [-2.52, 0.003, 4.399], [-1.26, 4.442, 4.407], [-6.292, 0.89, 4.41], [-5.037, 7.12, 4.41], [-2.518, 3.554, 4.407], [-3.776, 4.444, 4.418], [-3.779, 0.891, 4.422], [-7.556, 2.673, 5.616], [-7.558, 6.229, 5.624], [-2.52, 6.243, 5.658], [-2.514, 2.672, 5.665], [-5.037, 2.67, 5.671], [-5.025, 6.228, 5.661], [-6.29, 5.351, 5.676], [-1.258, 1.782, 5.676], [-1.268, 5.344, 5.67], [-6.297, 1.785, 5.677], [-3.776, 1.79, 5.694], [-3.769, 5.341, 5.692], [-7.554, 3.548, 6.822], [-7.55, 7.11, 6.826], [-2.51, 7.131, 6.904], [-2.509, 3.569, 6.902], [-5.042, 0.004, 6.9], [-5.047, 3.57, 6.911], [-1.254, 0.87, 6.954], [-1.255, 4.435, 6.948], [-6.3, 4.438, 6.955], [-6.292, 0.874, 6.957], [-3.779, 0.877, 6.983], [-3.778, 4.436, 6.987], [-7.555, 2.669, 8.032], [-7.562, 6.228, 8.034], [-2.487, 6.259, 8.139], [-2.492, 2.692, 8.136], [-5.06, 2.694, 8.145], [-5.055, 6.261, 8.145], [-3.77, 5.442, 8.242], [-3.776, 1.876, 8.243], [-1.247, 5.4, 8.265], [-1.243, 1.845, 8.265], [-6.312, 1.849, 8.27], [-6.31, 5.417, 8.265], [-0.022, 0.092, 8.893], [-0.013, 3.65, 8.894], [-2.455, 7.11, 9.168], [-2.458, 3.538, 9.17], [-5.09, 3.533, 9.189], [-5.088, 7.099, 9.191], [-3.776, 5.251, 9.701], [-3.774, 1.691, 9.7], [-6.356, 1.728, 9.836], [-6.369, 5.286, 9.829], [-1.188, 1.732, 9.859], [-1.176, 5.29, 9.858], [-3.748, 7.027, 10.659], [-3.752, 3.465, 10.66], [-7.516, 6.943, 10.714], [-7.518, 3.38, 10.715], [-5.642, 3.411, 13.021], [-5.641, 6.972, 13.02], [-1.844, 6.973, 13.022], [-1.844, 3.412, 13.022], [-3.741, 5.208, 13.058], [-3.741, 1.647, 13.059], [-7.518, 5.188, 13.114], [-7.518, 1.627, 13.115], [-5.616, 5.191, 15.209], [-1.869, 5.191, 15.209], [-5.616, 1.63, 15.209], [-1.869, 1.63, 15.21], [-3.743, 3.412, 16.033], [-7.519, 3.41, 15.96], [-3.743, 6.972, 16.033], [-7.519, 6.971, 15.96], [-3.742, 5.19, 17.613], [-7.518, 5.191, 17.539], [-3.742, 1.63, 17.613], [-7.518, 1.63, 17.539], [-1.838, 3.41, 18.356], [-5.644, 3.41, 18.356], [-1.838, 6.971, 18.356], [-5.644, 6.971, 18.356]]}, "structure_relaxed_in_r2scan": {"lattice_angstrom": [[0.0, 7.121, 0.0], [-7.553, 0.0, 0.0], [-3.807, -1.779, 35.291]], "species": ["Si", "Si", "Si", "Si", "Si", "Si", "Si", "Si", "Zr", "Zr", "Zr", "Zr", "O", "O", "O", "O", "O", "O", "O", "O", "O", "O", "O", "O", "C", "C", "C", "C", "C", "C", "C", "C", "C", "C", "C", "C", "C", "C", "C", "C", "C", "C", "C", "C", "C", "C", "C", "C", "C", "C", "C", "C", "C", "C", "C", "C", "C", "C", "C", "C", "C", "C", "C", "C", "C", "C", "C", "C", "C", "C", "C", "C", "C", "C", "C", "C", "C", "C", "C", "C", "C", "C", "C", "C", "C", "C", "C", "C", "C", "C", "C", "C", "C", "C", "C", "C", "C", "C", "C", "C", "C", "C", "C", "C", "C", "C", "C", "C", "C", "C", "C", "C", "C", "C", "C", "C", "C", "C", "C", "C", "C", "C", "C", "C", "C", "C", "C", "C", "C", "C", "C", "C", "C", "C", "C", "C", "C", "C", "C", "C", "C", "C", "C", "C", "C", "C", "C", "C", "C", "C", "C", "C", "C", "C", "C", "C", "C", "C", "C", "C", "C", "C", "C", "C", "C", "C", "C", "C", "C", "C", "C", "C", "C", "C", "C", "C", "C", "C", "C", "C", "C", "C", "C", "C", "C", "C", "C", "C", "C", "C", "C", "C", "C", "C", "C", "C", "C", "C", "C", "C", "C", "C", "C", "C", "O", "O", "O", "O", "O", "O", "O", "O", "O", "O", "O", "O", "Zr", "Zr", "Zr", "Zr", "Si", "Si", "Si", "Si", "Si", "Si", "Si", "Si", "Zr", "Zr", "Zr", "Zr", "Si", "Si", "Si", "Si", "Si", "Si", "Si", "Si", "Zr", "Zr", "Zr", "Zr"], "cartesian_positions_angstrom": [[0.256, 4.808, -14.669], [0.256, 1.247, -14.67], [-3.473, 1.584, -14.548], [-3.473, 5.144, -14.548], [-1.742, 6.955, -14.495], [-1.741, 3.394, -14.495], [-5.228, 3.404, -14.51], [-5.228, 6.964, -14.51], [0.833, 6.994, -11.987], [0.832, 3.434, -11.986], [-3.44, 3.408, -12.091], [-3.44, 6.969, -12.091], [-6.43, 5.212, -10.908], [-6.434, 1.651, -10.906], [0.239, 5.243, -13.065], [0.243, 1.682, -13.066], [-3.668, 5.209, -11.073], [-3.667, 1.648, -11.073], [-2.375, 3.477, -10.464], [-2.374, 7.038, -10.466], [-5.053, 3.461, -10.616], [-5.053, 7.021, -10.617], [-0.219, -0.066, -10.379], [-7.772, 3.496, -10.378], [-6.326, 5.423, -9.522], [-6.327, 1.862, -9.52], [-1.261, 1.823, -9.216], [-1.261, 5.384, -9.217], [-3.755, 5.409, -9.559], [-3.757, 1.85, -9.559], [-2.471, 2.65, -9.409], [-5.037, 6.252, -9.486], [-5.039, 2.693, -9.482], [-2.471, 6.21, -9.412], [-7.621, 2.667, -9.335], [-7.621, 6.227, -9.336], [-3.774, 4.435, -8.272], [-3.774, 0.874, -8.273], [-6.302, 4.442, -8.255], [-1.266, 4.433, -8.13], [-6.299, 0.88, -8.253], [-1.266, 0.872, -8.128], [-5.032, 7.13, -8.227], [-2.522, 3.558, -8.146], [-2.521, 7.118, -8.148], [-5.033, 3.572, -8.223], [-7.558, 3.569, -8.116], [-7.556, 7.129, -8.116], [-3.783, 1.785, -6.964], [-3.781, 5.345, -6.963], [-6.288, 5.345, -6.956], [-1.264, 5.347, -6.876], [-6.29, 1.786, -6.955], [-1.264, 1.786, -6.874], [-5.036, 2.677, -6.953], [-5.034, 6.238, -6.956], [-2.529, 6.231, -6.908], [-2.53, 2.67, -6.907], [0.005, 2.674, -6.893], [0.006, 6.233, -6.893], [-3.782, 0.89, -5.684], [-3.782, 4.452, -5.682], [-6.29, 4.453, -5.679], [-5.035, 3.562, -5.68], [-6.289, 0.892, -5.68], [-1.263, 4.452, -5.643], [-2.525, 0.001, -5.656], [-2.526, 3.562, -5.655], [-1.26, 0.89, -5.641], [-5.035, 0.001, -5.682], [0.004, 3.564, -5.648], [0.006, 0.001, -5.648], [-5.034, 2.672, -4.414], [-3.78, 5.345, -4.411], [-3.78, 1.782, -4.413], [-5.035, 6.235, -4.415], [-6.29, 5.343, -4.411], [-2.522, 2.671, -4.403], [-2.521, 6.232, -4.404], [-6.29, 1.783, -4.411], [-1.259, 5.343, -4.394], [-1.258, 1.784, -4.394], [0.004, 6.232, -4.4], [-7.548, 2.672, -4.401], [0.0, 0.0, -3.147], [-1.259, 4.451, -3.147], [0.0, 3.561, -3.147], [-1.259, 0.89, -3.147], [-5.036, 0.0, -3.147], [-6.294, 4.451, -3.147], [-5.036, 3.561, -3.147], [-6.294, 0.89, -3.147], [-2.518, 0.0, -3.147], [-3.777, 4.451, -3.147], [-2.518, 3.561, -3.147], [-3.777, 0.89, -3.147], [-6.294, 1.78, -1.888], [0.0, 6.231, -1.888], [-6.294, 5.341, -1.888], [0.0, 2.67, -1.888], [-3.777, 1.78, -1.888], [-5.036, 6.231, -1.888], [-3.777, 5.341, -1.888], [-5.036, 2.67, -1.888], [-1.259, 1.78, -1.888], [-2.518, 6.231, -1.888], [-1.259, 5.341, -1.888], [-2.518, 2.67, -1.888], [-5.036, 3.561, -0.629], [-6.294, 0.89, -0.629], [-5.036, 0.0, -0.629], [-6.294, 4.451, -0.629], [-2.518, 3.561, -0.629], [-3.777, 0.89, -0.629], [-2.518, 0.0, -0.629], [-3.777, 4.451, -0.629], [0.0, 3.561, -0.629], [-1.259, 0.89, -0.629], [0.0, 0.0, -0.629], [-1.259, 4.451, -0.629], [-3.777, 5.341, 0.629], [-5.036, 2.67, 0.629], [-3.777, 1.78, 0.629], [-5.036, 6.231, 0.629], [-1.259, 5.341, 0.629], [-2.518, 2.67, 0.629], [-1.259, 1.78, 0.629], [-2.518, 6.231, 0.629], [-6.294, 5.341, 0.629], [-7.553, 2.67, 0.629], [-6.294, 1.78, 0.629], [-7.553, 6.231, 0.629], [-2.518, 0.0, 1.888], [-3.777, 4.451, 1.888], [-2.518, 3.561, 1.888], [-3.777, 0.89, 1.888], [0.0, 0.0, 1.888], [-1.259, 4.451, 1.888], [0.0, 3.561, 1.888], [-1.259, 0.89, 1.888], [-5.036, 0.0, 1.888], [-6.294, 4.451, 1.888], [-5.036, 3.561, 1.888], [-6.294, 0.89, 1.888], [-1.259, 1.78, 3.147], [-2.518, 6.231, 3.147], [-1.259, 5.341, 3.147], [-2.518, 2.67, 3.147], [-6.294, 1.78, 3.147], [-7.553, 6.231, 3.147], [-6.294, 5.341, 3.147], [-7.553, 2.67, 3.147], [-3.777, 1.78, 3.147], [-5.036, 6.231, 3.147], [-3.777, 5.341, 3.147], [-5.036, 2.67, 3.147], [0.007, 3.559, 4.392], [-7.546, 7.12, 4.391], [-6.288, 4.45, 4.42], [-5.035, 3.558, 4.418], [-1.261, 0.886, 4.39], [-2.526, -0.001, 4.398], [-1.26, 4.446, 4.389], [-6.287, 0.889, 4.419], [-5.034, 7.118, 4.419], [-2.526, 3.561, 4.398], [-3.783, 4.45, 4.424], [-3.782, 0.888, 4.424], [-7.548, 2.67, 5.636], [-7.546, 6.232, 5.636], [-2.528, 6.231, 5.652], [-2.529, 2.67, 5.65], [-5.033, 2.677, 5.695], [-5.034, 6.237, 5.696], [-6.288, 5.344, 5.696], [-1.265, 1.784, 5.619], [-1.263, 5.345, 5.618], [-6.287, 1.784, 5.695], [-3.781, 1.786, 5.703], [-3.781, 5.346, 5.705], [-7.556, 3.569, 6.856], [-7.556, 7.128, 6.858], [-2.52, 7.116, 6.892], [-2.52, 3.555, 6.892], [-5.032, 0.009, 6.968], [-5.032, 3.568, 6.968], [-1.266, 0.87, 6.872], [-1.267, 4.432, 6.871], [-6.299, 4.44, 6.994], [-6.3, 0.88, 6.993], [-3.773, 0.872, 7.011], [-3.773, 4.432, 7.013], [-7.621, 2.667, 8.075], [-7.621, 6.227, 8.076], [-2.466, 6.206, 8.156], [-2.468, 2.645, 8.155], [-5.036, 2.689, 8.225], [-5.036, 6.248, 8.224], [-3.753, 5.406, 8.302], [-3.754, 1.844, 8.301], [-1.257, 5.379, 7.962], [-1.258, 1.819, 7.961], [-6.326, 1.863, 8.259], [-6.326, 5.423, 8.26], [-0.217, -0.063, 9.118], [-0.216, 3.496, 9.119], [-2.369, 7.032, 9.213], [-2.37, 3.471, 9.212], [-5.05, 3.455, 9.359], [-5.05, 7.015, 9.359], [-3.667, 5.204, 9.813], [-3.668, 1.644, 9.813], [-6.43, 1.651, 9.644], [-6.428, 5.211, 9.646], [0.207, 1.68, 11.805], [0.202, 5.241, 11.8], [-3.443, 6.965, 10.833], [-3.442, 3.404, 10.833], [-6.722, 6.994, 10.728], [-6.722, 3.432, 10.728], [-5.249, 3.407, 13.251], [-5.248, 6.966, 13.251], [-1.764, 6.956, 13.251], [-1.764, 3.394, 13.251], [-3.494, 5.145, 13.291], [-3.494, 1.586, 13.291], [-7.326, 4.829, 13.404], [-7.323, 1.263, 13.41], [-5.402, 5.203, 15.433], [-1.666, 5.202, 15.452], [-5.401, 1.643, 15.433], [-1.667, 1.641, 15.452], [-3.536, 3.426, 16.218], [-7.309, 3.427, 16.264], [-3.536, 6.986, 16.219], [-7.309, 6.988, 16.265], [-3.537, 5.207, 17.773], [-7.315, 5.206, 17.818], [-3.537, 1.647, 17.773], [-7.315, 1.646, 17.818], [-1.629, 3.423, 18.598], [-5.449, 3.422, 18.586], [-1.63, 6.984, 18.598], [-5.449, 6.982, 18.586]]}}, {"contact_face": "(110)", "contact_strains_percent": [-1.4, -2.9], "area_angstrom2": 53.8, "formula": "C180O24Si24Zr16", "electron_barrier_eV": 4.17, "hole_barrier_eV": 1.13, "interface_energy_J_per_m2": -2.38, "rough_electron_barriers_at_the_semiconductors_upper_and_lower_faces_from_the_field_in_its_middle_eV": [4.11, 4.23], "k_mesh": [4, 4, 1], "largest_force_eV_per_angstrom": 0.236, "relaxation_settled": true, "thickest_mixed_layer_angstrom": 0.0, "contact_atoms": 40, "contact_atoms_over_3.6_angstrom_from_the_semiconductors": 32, "structure_from_the_learned_potential": {"lattice_angstrom": [[0.0, 7.121, 0.0], [-7.553, 0.0, 0.0], [-0.956, 2.824, 34.898]], "species": ["Si", "Si", "Si", "Si", "Si", "Si", "Si", "Si", "Zr", "Zr", "Zr", "Zr", "O", "O", "O", "O", "O", "O", "O", "O", "O", "O", "O", "O", "C", "C", "C", "C", "C", "C", "C", "C", "C", "C", "C", "C", "C", "C", "C", "C", "C", "C", "C", "C", "C", "C", "C", "C", "C", "C", "C", "C", "C", "C", "C", "C", "C", "C", "C", "C", "C", "C", "C", "C", "C", "C", "C", "C", "C", "C", "C", "C", "C", "C", "C", "C", "C", "C", "C", "C", "C", "C", "C", "C", "C", "C", "C", "C", "C", "C", "C", "C", "C", "C", "C", "C", "C", "C", "C", "C", "C", "C", "C", "C", "C", "C", "C", "C", "C", "C", "C", "C", "C", "C", "C", "C", "C", "C", "C", "C", "C", "C", "C", "C", "C", "C", "C", "C", "C", "C", "C", "C", "C", "C", "C", "C", "C", "C", "C", "C", "C", "C", "C", "C", "C", "C", "C", "C", "C", "C", "C", "C", "C", "C", "C", "C", "C", "C", "C", "C", "C", "C", "C", "C", "C", "C", "C", "C", "C", "C", "C", "C", "C", "C", "C", "C", "C", "C", "C", "C", "C", "C", "C", "C", "C", "C", "C", "C", "C", "C", "C", "C", "C", "C", "C", "C", "C", "C", "C", "C", "C", "C", "C", "C", "O", "O", "O", "O", "O", "O", "O", "O", "O", "O", "O", "O", "Zr", "Zr", "Zr", "Zr", "Si", "Si", "Si", "Si", "Si", "Si", "Si", "Si", "Zr", "Zr", "Zr", "Zr", "Si", "Si", "Si", "Si", "Si", "Si", "Si", "Si", "Zr", "Zr", "Zr", "Zr"], "cartesian_positions_angstrom": [[-2.781, 2.08, -15.44], [-2.781, 5.64, -15.44], [-0.496, 0.319, -14.54], [-0.496, 3.88, -14.539], [-6.511, 2.113, -14.148], [-6.512, 5.674, -14.148], [-2.924, 0.286, -13.819], [-2.925, 3.847, -13.82], [-1.27, 5.565, -12.069], [-1.27, 2.005, -12.07], [-5.037, 1.015, -11.889], [-5.038, 4.576, -11.89], [-5.04, 6.364, -10.935], [-5.038, 2.804, -10.936], [-7.562, 2.868, -10.872], [-0.008, 6.427, -10.87], [-2.514, 6.424, -10.851], [-2.516, 2.856, -10.848], [-3.748, 4.557, -10.435], [-6.333, 4.553, -10.438], [-3.744, 0.994, -10.436], [-6.326, 0.989, -10.433], [-1.262, 4.549, -10.409], [-1.254, 0.993, -10.407], [-0.006, 6.174, -9.466], [-7.555, 2.616, -9.469], [-5.037, 6.167, -9.468], [-2.509, 6.17, -9.46], [-5.034, 2.607, -9.468], [-2.51, 2.612, -9.455], [-6.302, 5.334, -9.363], [-3.77, 1.774, -9.36], [-3.77, 5.337, -9.358], [-6.3, 1.774, -9.36], [-1.257, 5.319, -9.331], [-1.254, 1.766, -9.332], [-5.037, 0.019, -8.223], [-2.518, 0.012, -8.212], [-5.037, 3.581, -8.22], [-7.552, 0.014, -8.211], [-0.003, 3.57, -8.211], [-2.515, 3.574, -8.208], [-3.777, 0.885, -8.15], [-6.304, 4.443, -8.151], [-1.256, 4.441, -8.133], [-6.296, 0.887, -8.148], [-3.774, 4.446, -8.149], [-1.257, 0.886, -8.134], [-2.522, 6.225, -6.937], [-5.037, 2.66, -6.938], [-5.038, 6.23, -6.936], [-7.547, 6.22, -6.934], [-2.514, 2.669, -6.931], [0.001, 2.665, -6.934], [-3.783, 5.336, -6.909], [-3.773, 1.775, -6.913], [-1.258, 1.777, -6.901], [-6.296, 1.773, -6.909], [-6.286, 5.331, -6.916], [-1.262, 5.336, -6.905], [-2.518, 3.565, -5.67], [-2.514, 0.004, -5.672], [-5.034, 3.565, -5.682], [-5.036, 0.004, -5.672], [-1.255, 0.896, -5.656], [-7.553, 0.004, -5.671], [-3.775, 4.451, -5.659], [-6.295, 0.89, -5.658], [-7.554, 3.563, -5.67], [-3.777, 0.887, -5.662], [-6.295, 4.453, -5.662], [-1.26, 4.454, -5.658], [-2.52, 2.673, -4.413], [-1.26, 1.779, -4.4], [-5.038, 6.228, -4.41], [-5.035, 2.678, -4.412], [-2.519, 6.231, -4.411], [0.005, 2.666, -4.412], [-7.554, 6.231, -4.41], [-6.288, 1.777, -4.405], [-1.259, 5.339, -4.401], [-6.298, 5.339, -4.406], [-3.779, 1.778, -4.411], [-3.776, 5.34, -4.407], [0.0, 0.0, -3.147], [-1.259, 4.451, -3.147], [0.0, 3.561, -3.147], [-1.259, 0.89, -3.147], [-5.036, 0.0, -3.147], [-6.294, 4.451, -3.147], [-5.036, 3.561, -3.147], [-6.294, 0.89, -3.147], [-2.518, 0.0, -3.147], [-3.777, 4.451, -3.147], [-2.518, 3.561, -3.147], [-3.777, 0.89, -3.147], [-6.294, 1.78, -1.888], [0.0, 6.231, -1.888], [-6.294, 5.341, -1.888], [0.0, 2.67, -1.888], [-3.777, 1.78, -1.888], [-5.036, 6.231, -1.888], [-3.777, 5.341, -1.888], [-5.036, 2.67, -1.888], [-1.259, 1.78, -1.888], [-2.518, 6.231, -1.888], [-1.259, 5.341, -1.888], [-2.518, 2.67, -1.888], [-5.036, 3.561, -0.629], [-6.294, 0.89, -0.629], [-5.036, 0.0, -0.629], [-6.294, 4.451, -0.629], [-2.518, 3.561, -0.629], [-3.777, 0.89, -0.629], [-2.518, 0.0, -0.629], [-3.777, 4.451, -0.629], [0.0, 3.561, -0.629], [-1.259, 0.89, -0.629], [0.0, 0.0, -0.629], [-1.259, 4.451, -0.629], [-3.777, 5.341, 0.629], [-5.036, 2.67, 0.629], [-3.777, 1.78, 0.629], [-5.036, 6.231, 0.629], [-1.259, 5.341, 0.629], [-2.518, 2.67, 0.629], [-1.259, 1.78, 0.629], [-2.518, 6.231, 0.629], [-6.294, 5.341, 0.629], [-7.553, 2.67, 0.629], [-6.294, 1.78, 0.629], [-7.553, 6.231, 0.629], [-2.518, 0.0, 1.888], [-3.777, 4.451, 1.888], [-2.518, 3.561, 1.888], [-3.777, 0.89, 1.888], [0.0, 0.0, 1.888], [-1.259, 4.451, 1.888], [0.0, 3.561, 1.888], [-1.259, 0.89, 1.888], [-5.036, 0.0, 1.888], [-6.294, 4.451, 1.888], [-5.036, 3.561, 1.888], [-6.294, 0.89, 1.888], [-1.259, 1.78, 3.147], [-2.518, 6.231, 3.147], [-1.259, 5.341, 3.147], [-2.518, 2.67, 3.147], [-6.294, 1.78, 3.147], [-7.553, 6.231, 3.147], [-6.294, 5.341, 3.147], [-7.553, 2.67, 3.147], [-3.777, 1.78, 3.147], [-5.036, 6.231, 3.147], [-3.777, 5.341, 3.147], [-5.036, 2.67, 3.147], [-1.26, 4.457, 4.398], [-1.256, 0.892, 4.402], [-2.514, 3.566, 4.398], [-6.297, 4.453, 4.405], [-5.036, -0.002, 4.406], [-6.296, 0.889, 4.403], [-5.036, 3.566, 4.401], [-2.515, 7.12, 4.407], [-3.773, 4.446, 4.406], [0.0, 0.003, 4.409], [-3.774, 0.884, 4.414], [-0.002, 3.571, 4.405], [-1.255, 1.782, 5.649], [-2.516, 2.67, 5.648], [-1.258, 5.34, 5.651], [-6.296, 5.345, 5.653], [-5.035, 2.672, 5.651], [-6.294, 1.783, 5.653], [-2.516, 6.232, 5.663], [-3.778, 1.784, 5.675], [-5.033, 6.229, 5.658], [-3.773, 5.338, 5.673], [-0.002, 6.233, 5.674], [0.001, 2.673, 5.672], [-1.257, 0.898, 6.898], [-6.3, 4.456, 6.909], [-6.296, 0.889, 6.907], [-5.032, 3.563, 6.903], [-1.25, 4.458, 6.901], [-2.518, 3.567, 6.909], [-2.52, 7.128, 6.916], [-5.028, -0.0, 6.906], [-3.776, 0.859, 6.946], [-3.776, 4.421, 6.947], [-0.004, 0.04, 6.945], [0.0, 3.596, 6.95], [-1.26, 1.816, 8.1], [-6.288, 5.389, 8.104], [-6.289, 1.812, 8.109], [-5.034, 2.631, 8.095], [-5.025, 6.196, 8.099], [-1.251, 5.383, 8.095], [-2.518, 2.632, 8.108], [-2.513, 6.191, 8.111], [-3.777, 1.762, 8.193], [-3.773, 5.318, 8.198], [0.001, 6.259, 8.197], [-7.552, 2.681, 8.192], [-1.292, 4.816, 9.291], [-1.297, 1.249, 9.297], [-6.24, 4.832, 9.315], [-6.231, 1.264, 9.323], [-5.078, 3.181, 9.304], [-5.07, 6.743, 9.308], [-2.465, 3.16, 9.335], [-2.462, 6.721, 9.338], [-3.783, 1.398, 9.594], [-3.784, 4.964, 9.599], [-0.008, 6.59, 9.615], [-7.558, 3.031, 9.61], [-7.552, 4.808, 10.686], [-7.551, 1.248, 10.686], [-3.792, 3.183, 10.687], [-3.788, 6.745, 10.692], [-2.291, 1.374, 12.527], [-2.292, 4.932, 12.527], [-6.302, 3.119, 12.788], [-6.302, 6.68, 12.787], [-4.762, 4.903, 13.15], [-4.762, 1.343, 13.151], [-2.451, 3.147, 14.12], [-2.45, 6.708, 14.12], [-0.356, 4.916, 14.547], [-0.356, 1.355, 14.548], [-4.95, 3.132, 15.339], [-4.95, 6.693, 15.339], [-2.87, 4.917, 15.943], [-2.87, 1.356, 15.943], [-0.078, 3.136, 16.571], [-0.078, 6.696, 16.571], [-6.1, 4.916, 16.999], [-6.1, 1.355, 16.999], [-3.343, 3.133, 17.623], [-3.343, 6.694, 17.623], [-1.254, 4.916, 18.206], [-1.254, 1.356, 18.206], [-5.835, 3.139, 19.028], [-5.835, 6.7, 19.028]]}, "structure_relaxed_in_r2scan": {"lattice_angstrom": [[0.0, 7.121, 0.0], [-7.553, 0.0, 0.0], [-1.031, 2.89, 35.154]], "species": ["Si", "Si", "Si", "Si", "Si", "Si", "Si", "Si", "Zr", "Zr", "Zr", "Zr", "O", "O", "O", "O", "O", "O", "O", "O", "O", "O", "O", "O", "C", "C", "C", "C", "C", "C", "C", "C", "C", "C", "C", "C", "C", "C", "C", "C", "C", "C", "C", "C", "C", "C", "C", "C", "C", "C", "C", "C", "C", "C", "C", "C", "C", "C", "C", "C", "C", "C", "C", "C", "C", "C", "C", "C", "C", "C", "C", "C", "C", "C", "C", "C", "C", "C", "C", "C", "C", "C", "C", "C", "C", "C", "C", "C", "C", "C", "C", "C", "C", "C", "C", "C", "C", "C", "C", "C", "C", "C", "C", "C", "C", "C", "C", "C", "C", "C", "C", "C", "C", "C", "C", "C", "C", "C", "C", "C", "C", "C", "C", "C", "C", "C", "C", "C", "C", "C", "C", "C", "C", "C", "C", "C", "C", "C", "C", "C", "C", "C", "C", "C", "C", "C", "C", "C", "C", "C", "C", "C", "C", "C", "C", "C", "C", "C", "C", "C", "C", "C", "C", "C", "C", "C", "C", "C", "C", "C", "C", "C", "C", "C", "C", "C", "C", "C", "C", "C", "C", "C", "C", "C", "C", "C", "C", "C", "C", "C", "C", "C", "C", "C", "C", "C", "C", "C", "C", "C", "C", "C", "C", "C", "O", "O", "O", "O", "O", "O", "O", "O", "O", "O", "O", "O", "Zr", "Zr", "Zr", "Zr", "Si", "Si", "Si", "Si", "Si", "Si", "Si", "Si", "Zr", "Zr", "Zr", "Zr", "Si", "Si", "Si", "Si", "Si", "Si", "Si", "Si", "Zr", "Zr", "Zr", "Zr"], "cartesian_positions_angstrom": [[-2.75, 1.965, -15.574], [-2.75, 5.525, -15.574], [-0.571, 0.198, -14.7], [-0.571, 3.758, -14.7], [-6.562, 1.99, -14.296], [-6.562, 5.551, -14.297], [-2.971, 0.161, -13.923], [-2.971, 3.722, -13.924], [-1.294, 5.315, -12.01], [-1.294, 1.755, -12.009], [-5.05, 0.974, -11.901], [-5.051, 4.535, -11.902], [-5.032, 6.307, -10.995], [-5.033, 2.748, -10.996], [-7.58, 2.798, -10.974], [-0.024, 6.354, -10.977], [-2.494, 6.363, -10.926], [-2.499, 2.8, -10.928], [-3.763, 4.502, -10.435], [-6.311, 4.489, -10.424], [-3.762, 0.938, -10.434], [-6.308, 0.927, -10.42], [-1.251, 4.491, -10.316], [-1.257, 0.931, -10.315], [-0.006, 6.184, -9.496], [-7.56, 2.624, -9.494], [-5.035, 6.157, -9.471], [-2.508, 6.176, -9.483], [-5.035, 2.595, -9.472], [-2.51, 2.616, -9.485], [-6.302, 5.329, -9.387], [-3.769, 1.763, -9.384], [-3.769, 5.325, -9.383], [-6.303, 1.77, -9.386], [-1.255, 5.341, -9.306], [-1.257, 1.782, -9.306], [-5.036, 0.018, -8.231], [-2.517, 0.015, -8.216], [-5.038, 3.58, -8.232], [-7.55, 0.018, -8.218], [0.003, 3.579, -8.215], [-2.518, 3.572, -8.217], [-3.772, 0.884, -8.158], [-6.301, 4.454, -8.156], [-1.258, 4.446, -8.116], [-6.299, 0.89, -8.158], [-3.771, 4.445, -8.156], [-1.256, 0.888, -8.117], [-2.52, 6.224, -6.936], [-5.036, 2.663, -6.944], [-5.037, 6.222, -6.946], [-7.552, 6.226, -6.937], [-2.517, 2.664, -6.936], [0.004, 2.666, -6.935], [-3.779, 5.335, -6.916], [-3.777, 1.774, -6.918], [-1.256, 1.778, -6.897], [-6.293, 1.773, -6.916], [-6.295, 5.338, -6.916], [-1.258, 5.338, -6.897], [-2.516, 3.562, -5.672], [-2.518, 0.005, -5.674], [-5.035, 3.562, -5.674], [-5.035, 0.002, -5.679], [-1.26, 0.896, -5.653], [-7.556, 0.004, -5.672], [-3.775, 4.451, -5.659], [-6.296, 0.892, -5.658], [-7.552, 3.565, -5.67], [-3.777, 0.894, -5.657], [-6.293, 4.455, -5.66], [-1.259, 4.453, -5.653], [-2.519, 2.67, -4.409], [-1.259, 1.779, -4.401], [-5.037, 6.231, -4.41], [-5.035, 2.668, -4.407], [-2.521, 6.231, -4.411], [0.001, 2.669, -4.409], [-7.551, 6.231, -4.41], [-6.293, 1.779, -4.402], [-1.259, 5.341, -4.402], [-6.295, 5.339, -4.403], [-3.776, 1.78, -4.402], [-3.779, 5.34, -4.404], [0.0, 0.0, -3.147], [-1.259, 4.451, -3.147], [0.0, 3.561, -3.147], [-1.259, 0.89, -3.147], [-5.036, 0.0, -3.147], [-6.294, 4.451, -3.147], [-5.036, 3.561, -3.147], [-6.294, 0.89, -3.147], [-2.518, 0.0, -3.147], [-3.777, 4.451, -3.147], [-2.518, 3.561, -3.147], [-3.777, 0.89, -3.147], [-6.294, 1.78, -1.888], [0.0, 6.231, -1.888], [-6.294, 5.341, -1.888], [0.0, 2.67, -1.888], [-3.777, 1.78, -1.888], [-5.036, 6.231, -1.888], [-3.777, 5.341, -1.888], [-5.036, 2.67, -1.888], [-1.259, 1.78, -1.888], [-2.518, 6.231, -1.888], [-1.259, 5.341, -1.888], [-2.518, 2.67, -1.888], [-5.036, 3.561, -0.629], [-6.294, 0.89, -0.629], [-5.036, 0.0, -0.629], [-6.294, 4.451, -0.629], [-2.518, 3.561, -0.629], [-3.777, 0.89, -0.629], [-2.518, 0.0, -0.629], [-3.777, 4.451, -0.629], [0.0, 3.561, -0.629], [-1.259, 0.89, -0.629], [0.0, 0.0, -0.629], [-1.259, 4.451, -0.629], [-3.777, 5.341, 0.629], [-5.036, 2.67, 0.629], [-3.777, 1.78, 0.629], [-5.036, 6.231, 0.629], [-1.259, 5.341, 0.629], [-2.518, 2.67, 0.629], [-1.259, 1.78, 0.629], [-2.518, 6.231, 0.629], [-6.294, 5.341, 0.629], [-7.553, 2.67, 0.629], [-6.294, 1.78, 0.629], [-7.553, 6.231, 0.629], [-2.518, 0.0, 1.888], [-3.777, 4.451, 1.888], [-2.518, 3.561, 1.888], [-3.777, 0.89, 1.888], [0.0, 0.0, 1.888], [-1.259, 4.451, 1.888], [0.0, 3.561, 1.888], [-1.259, 0.89, 1.888], [-5.036, 0.0, 1.888], [-6.294, 4.451, 1.888], [-5.036, 3.561, 1.888], [-6.294, 0.89, 1.888], [-1.259, 1.78, 3.147], [-2.518, 6.231, 3.147], [-1.259, 5.341, 3.147], [-2.518, 2.67, 3.147], [-6.294, 1.78, 3.147], [-7.553, 6.231, 3.147], [-6.294, 5.341, 3.147], [-7.553, 2.67, 3.147], [-3.777, 1.78, 3.147], [-5.036, 6.231, 3.147], [-3.777, 5.341, 3.147], [-5.036, 2.67, 3.147], [-1.26, 4.456, 4.4], [-1.258, 0.891, 4.397], [-2.518, 3.559, 4.408], [-6.295, 4.453, 4.4], [-5.033, -0.002, 4.41], [-6.294, 0.891, 4.4], [-5.033, 3.561, 4.408], [-2.519, 7.12, 4.407], [-3.775, 4.452, 4.414], [0.001, -0.0, 4.412], [-3.775, 0.892, 4.416], [-0.002, 3.562, 4.416], [-1.258, 1.777, 5.65], [-2.516, 2.669, 5.667], [-1.259, 5.339, 5.655], [-6.294, 5.34, 5.652], [-5.034, 2.669, 5.666], [-6.292, 1.779, 5.652], [-2.518, 6.23, 5.667], [-3.775, 1.784, 5.686], [-5.032, 6.226, 5.667], [-3.774, 5.338, 5.685], [0.001, 6.228, 5.677], [0.001, 2.664, 5.68], [-1.253, 0.891, 6.893], [-6.296, 4.451, 6.894], [-6.298, 0.887, 6.894], [-5.03, 3.567, 6.92], [-1.253, 4.449, 6.894], [-2.516, 3.566, 6.925], [-2.515, 7.127, 6.925], [-5.031, 0.005, 6.92], [-3.774, 0.856, 6.954], [-3.773, 4.416, 6.955], [-0.001, 0.036, 6.947], [0.002, 3.598, 6.948], [-1.246, 1.806, 8.089], [-6.296, 5.368, 8.092], [-6.296, 1.808, 8.089], [-5.038, 2.63, 8.124], [-5.037, 6.191, 8.126], [-1.247, 5.365, 8.09], [-2.507, 2.626, 8.129], [-2.508, 6.187, 8.13], [-3.775, 1.756, 8.194], [-3.776, 5.314, 8.195], [0.001, 6.233, 8.179], [-7.551, 2.669, 8.178], [-1.262, 4.731, 9.25], [-1.257, 1.174, 9.248], [-6.272, 4.747, 9.26], [-6.276, 1.19, 9.257], [-5.09, 3.115, 9.372], [-5.091, 6.674, 9.374], [-2.465, 3.108, 9.381], [-2.467, 6.662, 9.384], [-3.781, 1.362, 9.571], [-3.786, 4.921, 9.571], [-0.006, 6.514, 9.648], [-7.554, 2.951, 9.647], [-7.54, 4.759, 10.664], [-7.539, 1.199, 10.666], [-3.773, 3.13, 10.706], [-3.775, 6.69, 10.708], [-2.296, 1.328, 12.568], [-2.296, 4.889, 12.568], [-6.373, 3.064, 12.922], [-6.372, 6.625, 12.922], [-4.784, 4.851, 13.233], [-4.782, 1.291, 13.235], [-2.557, 3.095, 14.19], [-2.557, 6.656, 14.19], [-0.446, 4.868, 14.701], [-0.446, 1.307, 14.702], [-5.034, 3.083, 15.424], [-5.034, 6.643, 15.424], [-2.937, 4.868, 16.036], [-2.937, 1.308, 16.036], [-0.141, 3.088, 16.696], [-0.141, 6.648, 16.696], [-6.166, 4.865, 17.078], [-6.166, 1.305, 17.078], [-3.427, 3.085, 17.718], [-3.427, 6.645, 17.718], [-1.316, 4.869, 18.309], [-1.316, 1.308, 18.309], [-5.895, 3.086, 19.084], [-5.895, 6.647, 19.084]]}}], "notes_on_the_results": {"notes": ["in cell 1 some or most of the terminating atoms have left the carbon, so the face is no longer as it's named", "the search could add or remove atoms at the chemical potentials given, as if from a reservoir, and the interface energy includes what that gained; had the two crystals been their only source, with pure elements left over, the same cells would give −3.05 J/m², or less if those elements reacted in turn"]}, "run_times": ["structure search with the learned potential PET-MAD, 6 runs (208 to 246 atoms): 1,838 to 2,791 s each on 16 vCPUs (AMD EPYC).", "r²SCAN relaxation in our DFT code, 2 runs (244 atoms): 296 to 493 s each on 16 vCPUs (AMD EPYC).", "r²SCAN single point in our DFT code, 2 runs (244 atoms): 761 to 959 s each on 16 vCPUs (Intel Xeon)."]}